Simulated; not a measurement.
{"formula": "Ag6MgMo10O33", "space_group": "P1", "property": "band gap", "method": {"name": "HSE06, without phonons or spin–orbit coupling", "program": "dft", "known_error": "In our one test on a magnet of a 4d or 5d metal HSE06's gap was about 2 eV wider than the measured one, and in 44 magnetic insulators of 3d metals it missed by 0.7 eV on average."}, "notes": ["Whether the gap is direct is judged in the zone of the magnetic cell, which is twice as large as the crystal's primitive cell and folds its bands.", "An atomic sphere holds only a third to three quarters of a 4d or 5d ion's spin.", "The remaining notes are on the crystal's structure and ground state.", "The gap in r²SCAN+U may be too narrow, but a U on Mo or W can also open a gap in a crystal that is really a metal.", "r²SCAN+U can choose the wrong magnetic order, or give one to a crystal that really has none.", "A U can give moments to a compound with one d electron that really has none, as it does the metal SrVO₃, and VO₂, whose ions really pair."], "caution": "Some of these results are doubtful; see the notes after them.", "structure": {"cell": {"a": 7.464, "b": 8.884, "c": 11.308, "alpha": 71.58, "beta": 77.36, "gamma": 76.3}, "sites": [["Ag", "1a", 0, 0, 0], ["Ag", "1a", 0.1112, 0.4365, 0.4141], ["Ag", "1a", 0.0854, 0.609, 0.1007], ["Ag", "1a", 0.6449, 0.3998, 0.4139], ["Ag", "1a", 0.6998, 0.0414, 0.498], ["Ag", "1a", 0.9472, 0.4237, 0.945], ["Mg", "1a", 0.775, 0.6441, 0.5619], ["Mo", "1a", 0.0949, 0.1938, 0.235], ["Mo", "1a", 0.1793, 0.0156, 0.5688], ["Mo", "1a", 0.1656, 0.8191, 0.3226], ["Mo", "1a", 0.3029, 0.2721, 0.7023], ["Mo", "1a", 0.405, 0.7706, 0.7899], ["Mo", "1a", 0.5381, 0.2293, 0.1743], ["Mo", "1a", 0.5201, 1.0286, 0.9349], ["Mo", "1a", 0.6041, 0.8274, 0.2695], ["Mo", "1a", 0.8134, 0.2405, 0.7133], ["Mo", "1a", 0.8808, 0.8158, 0.7897], ["O", "1a", 0.1012, 0.1976, 0.6793], ["O", "1a", 0.024, 0.6821, 0.4283], ["O", "1a", 0.1731, 0.178, 0.4289], ["O", "1a", 0.1548, 0.8444, 0.754], ["O", "1a", 0.1296, 0.8191, 0.1764], ["O", "1a", 0.2027, 0.4129, 0.7816], ["O", "1a", 0.2165, 0.8568, 0.5038], ["O", "1a", 0.285, 0.3304, 0.1787], ["O", "1a", 0.3313, 0.0041, 0.2577], ["O", "1a", 0.2989, 0.0581, 0.876], ["O", "1a", 0.362, 0.3802, 0.5454], ["O", "1a", 0.3442, 0.6471, 0.9371], ["O", "1a", 0.401, -0.0001, 0.6221], ["O", "1a", 0.4115, 0.6985, 0.3227], ["O", "1a", 0.4896, 0.1883, 0.001], ["O", "1a", 0.5597, 0.2161, 0.3281], ["O", "1a", 0.5266, 0.6502, 0.6944], ["O", "1a", 0.554, 0.203, 0.7368], ["O", "1a", 0.5246, 0.8673, 0.0693], ["O", "1a", 0.6643, 0.3728, 0.0857], ["O", "1a", 0.5936, 0.8551, 0.8191], ["O", "1a", 0.6924, 0.0209, 0.1769], ["O", "1a", 0.6427, 0.8148, 0.421], ["O", "1a", 0.8052, 0.4151, 0.5626], ["O", "1a", 0.8057, 0.3333, 0.8248], ["O", "1a", 0.7932, 0.015, 0.871], ["O", "1a", 0.785, 0.6885, 0.2243], ["O", "1a", 0.9187, 0.3443, 0.2756], ["O", "1a", 0.8822, 0.726, 0.6698], ["O", "1a", 0.9047, 0.0421, 0.6285], ["O", "1a", 0.9049, 0.6837, 0.941], ["O", "1a", 0.9865, 1.0115, 0.3369], ["O", "1a", 1.06, 0.19, 0.0894]], "relaxed_in": "r²SCAN+U (U = 2.7 eV on Mo)", "starting_structure": "a calculated one from the Materials Project"}, "values": {"band_gap_eV": 1.51, "gap_type": "direct", "least_direct_gap_eV": 1.51, "sizes_of_the_largest_moments_within_atomic_spheres_μB": {"Mo": 0.4}}, "ground_state": {"method": "r²SCAN+U", "program": "dft", "energy_above_hull_meV_per_atom": 51, "band_gap_eV": 1.25, "magnetic_order": "antiferromagnetic"}, "notes_on_the_results": {"notes": ["HSE06 can hold up moments and open a false gap in a compound of a 4d or 5d metal that is really a metal, as many ruthenates and molybdates are.", "The remaining notes are on the crystal's structure and ground state.", "The crystal's relaxation moved far from the starting structure.", "A U works against bonds between atoms of Mo or W, and favours moments in their place. In this crystal, atoms of Mo or W have moments, and their polyhedra share edges or faces. Not all such neighbours really bond. But if these do, their moments, their couplings and the gap may be false, and a form with shorter bonds may be more stable. An oxide may also seem much more stable than it is: of 36 with such moments, the U lowered the energy above the hull in 28, and by over 100 meV per atom in 11."]}, "run_times": {"this_property": ["HSE06 single point with band energies, 2 runs (100 atoms, 4 k-points, bands at 1 k-point, spin-polarised): 6.2 to 8.8 min each on 32 vCPUs (Intel Xeon).", "PBEsol+U single point, 2 runs (100 atoms, 4 k-points, spin-polarised): 21 to 22 s each on 16 vCPUs (AMD EPYC).", "PBEsol+U search for the lowest filling of the orbitals (100 atoms, 4 k-points, spin-polarised, light settings): 6.8 min on 16 vCPUs (AMD EPYC).", "Together these used 10 vCPU-hours."]}}